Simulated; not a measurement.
{"material": "amorphous Si₇₄Mg₁₉B₇ oxide", "family": "silicate glasses and oxynitrides", "design": {"base": "Si", "second": "Mg", "second_percent": 19, "third": "B", "third_percent": 7, "fourth": null, "fourth_percent": 0, "nitrogen": 0}, "nominal_atomic_percent": {"B": 2.52, "Mg": 6.85, "O": 63.96, "Si": 26.67}, "method": "One cell of this glass, which learned potentials quenched from the melt and DFT then relaxed. One cell's values scatter about the glass's. Springs kept the hot anions from pairing. So fast a quench leaves more disorder than a real glass has, and the composition may really crystallise or unmix. VASP then calculated the cells in r²SCAN+rVV10 at one k-point, without spin. A cell counts as relaxed if no force is over 0.15 eV/Å. A learned potential proposes how the ions follow a strain or a field, and directions in which it slides are pinned. That can leave one cell's modulus a fifth too high. The moduli are Voigt's averages, an upper bound. Neighbours are counted within 1.32 times the cation's usual distance to its three nearest anions, and their means are over the cations. The mean bond length averages each kind of bond's median. The formation energy is from the elements' crystals and molecules, whose runs had their own cutoff and k-meshes, with no correction. The electrons' responses are plain r²SCAN's. The spectrum is of independent electrons on a finer mesh, with the empty bands raised by HSE06's shift. Tauc's line is fitted where α is 30,000 to 200,000 per cm, and no gap is given where it ends well below the cells' lowest transitions. The index is at 633 nm, from ε∞ in a finite field, with that spectrum's dispersion.", "check_against_measurements": {"summary": "Against measurements on dense films and bulk glasses of oxides and oxynitrides, this method's mean error, and its root-mean-square error in a change, were: density 1% low and 5% (45 cases); Young's modulus 18% low and 21% (29 cases); index 1% high and 3% (34 cases); dielectric constant κ 3% low and 37% (76 cases); Tauc gap 13% low and 23% (31 cases, and 1 with no value). Over amorphous materials of all sorts, they were 1% high and 2% for 50 bond lengths, and 1% high and 13% for 53 coordination numbers. No formation energy or thermal conductivity was compared.", "properties": {"density": {"bar": "met", "least_change_taken_as_resolved": "12%"}, "Young's modulus": {"bar": "missed, with an error in a change of 21% (23% among films), against a bar of 11% and 64% for predicting no change", "least_change_taken_as_resolved": "26%"}, "refractive index": {"bar": "missed, with an error in a change of 4.1% among films, against a bar of 3.5% and 19% for predicting no change", "least_change_taken_as_resolved": "7%"}, "dielectric constant κ": {"bar": "missed, with an error in a change of 37% (45% among films), against a bar of 15% and 90% for predicting no change", "least_change_taken_as_resolved": "57%"}, "Tauc gap": {"bar": "missed, with an error in a change of 23%, against a bar of 9% and 39% for predicting no change", "least_change_taken_as_resolved": "26%"}, "mean bond length": {"bar": "missed, with an error in a change of 2.7% among films, against a bar of 2% and 22% for predicting no change", "least_change_taken_as_resolved": "4%"}, "mean coordination number": {"bar": "missed, with an error in a change of 13% (15% among films), against a bar of 10% and 69% for predicting no change", "least_change_taken_as_resolved": "17%"}}}, "atoms_in_the_cell": {"B": 2, "Mg": 7, "O": 64, "Si": 27}, "density_g_per_cm3": 2.304, "youngs_modulus_gpa": 60.171, "mean_coordination": 3.944, "mean_bond_length_angstrom": 1.679, "formation_energy_ev_per_atom": -2.936, "static_dielectric_constant": 4.7, "refractive_index": 1.491, "tauc_gap_ev": 6.829, "bulk_modulus_gpa": 41.818, "shear_modulus_gpa": 23.874, "electronic_dielectric_constant": 2.199, "hse06_gap_between_levels_at_gamma_ev": 5.656, "failures": [], "structure_from_the_learned_potential": {"cubic_cell_side_angstrom": 11.307, "positions_angstrom": {"B": [[2.797, 6.366, 5.018], [7.71, 4.334, 1.745]], "Mg": [[7.839, 0.221, 4.16], [9.803, 9.874, 5.435], [1.232, 8.316, 6.035], [10.909, 9.169, 8.6], [0.921, 4.801, 4.388], [3.091, 3.1, 3.222], [6.263, 2.254, 0.057]], "O": [[2.43, 3.577, 0.385], [6.05, 11.004, 3.627], [11.184, 1.033, 5.545], [1.76, 6.157, 0.258], [2.808, 1.796, 9.698], [9.999, 2.677, 10.582], [4.341, 9.265, 3.003], [10.658, 10.396, 7.148], [8.996, 8.247, 0.285], [3.632, 5.36, 5.381], [11.247, 4.437, 0.614], [3.781, 0.386, 7.641], [9.616, 1.228, 1.585], [8.291, 3.656, 5.4], [9.524, 10.837, 3.646], [5.949, 1.452, 1.679], [0.426, 0.853, 2.986], [6.454, 8.628, 4.554], [7.312, 9.93, 10.612], [10.144, 5.173, 9.565], [6.767, 1.938, 4.169], [6.436, 7.479, 6.944], [2.352, 8.218, 1.679], [0.351, 8.415, 11.124], [10.31, 5.969, 6.979], [6.05, 6.069, 4.65], [1.37, 8.422, 8.072], [8.44, 4.442, 2.874], [4.725, 4.117, 3.346], [8.029, 1.066, 10.872], [1.762, 4.767, 2.616], [8.109, 10.765, 5.901], [7.966, 3.266, 0.859], [4.556, 6.755, 2.092], [0.908, 3.609, 9.559], [8.327, 0.091, 8.504], [5.678, 3.762, 5.819], [1.538, 10.228, 5.796], [5.469, 5.674, 8.525], [9.739, 7.729, 8.845], [10.296, 2.853, 3.901], [2.823, 8.185, 10.318], [4.002, 1.445, 3.588], [9.903, 10.31, 10.285], [3.392, 4.393, 9.363], [6.097, 10.614, 7.591], [2.236, 10.533, 9.435], [3.146, 7.419, 4.192], [7.018, 7.608, 9.572], [4.898, 5.812, 11.025], [10.261, 5.357, 4.523], [1.504, 2.906, 4.447], [1.522, 6.36, 5.455], [7.083, 1.696, 6.778], [6.5, 7.747, 0.756], [8.058, 5.742, 8.157], [6.766, 5.232, 1.433], [1.23, 0.915, 7.724], [5.731, 3.452, 10.088], [8.379, 6.978, 5.281], [4.496, 10.037, 5.599], [10.663, 8.073, 5.339], [3.954, 9.095, 8.034], [10.689, 10.108, 1.47]], "Si": [[10.891, 4.026, 10.377], [7.478, 8.334, 10.928], [5.03, 4.81, 4.719], [3.579, 7.881, 2.699], [5.279, 9.703, 4.232], [9.933, 6.662, 5.567], [10.297, 9.212, 0.197], [0.599, 11.262, 6.556], [4.929, 4.766, 9.759], [2.521, 0.619, 8.632], [6.916, 2.782, 5.59], [9.597, 6.21, 8.438], [4.562, 10.349, 7.184], [1.828, 7.756, 0.208], [9.02, 2.094, 0.39], [2.421, 3.326, 10.057], [1.491, 4.77, 1.052], [2.595, 9.006, 8.932], [0.292, 1.893, 4.253], [6.728, 6.636, 8.308], [10.421, 0.072, 2.433], [5.673, 6.361, 1.001], [9.274, 4.054, 4.186], [7.41, 0.137, 7.167], [6.801, 7.276, 5.379], [8.383, 10.988, 10.037], [5.489, 1.255, 3.166]]}}, "structure_relaxed_by_dft": {"cubic_cell_side_angstrom": 11.247, "positions_angstrom": {"B": [[2.766, 6.36, 4.968], [7.657, 4.321, 1.756]], "Mg": [[7.841, 0.27, 4.118], [9.735, 9.818, 5.412], [1.215, 8.293, 6.029], [10.858, 9.103, 8.581], [0.967, 4.754, 4.441], [3.073, 3.064, 3.244], [6.22, 2.246, 0.017]], "O": [[2.425, 3.545, 0.394], [6.065, 10.983, 3.571], [11.091, 0.988, 5.513], [1.754, 6.111, 0.284], [2.803, 1.77, 9.67], [9.942, 2.642, 10.53], [4.348, 9.244, 2.946], [10.619, 10.301, 7.115], [8.932, 8.195, 0.301], [3.552, 5.279, 5.222], [11.183, 4.394, 0.639], [3.766, 0.379, 7.596], [9.556, 1.177, 1.575], [8.265, 3.66, 5.413], [9.495, 10.743, 3.624], [5.879, 1.513, 1.666], [0.454, 0.838, 2.959], [6.47, 8.599, 4.473], [7.257, 9.883, 10.55], [10.06, 5.156, 9.548], [6.744, 1.965, 4.161], [6.415, 7.482, 6.877], [2.314, 8.206, 1.672], [0.35, 8.345, 11.022], [10.27, 5.952, 6.958], [5.976, 6.064, 4.598], [1.355, 8.333, 8.045], [8.383, 4.445, 2.889], [4.759, 4.033, 3.273], [7.957, 1.065, 10.819], [1.766, 4.711, 2.643], [8.069, 10.748, 5.859], [7.927, 3.25, 0.881], [4.48, 6.704, 2.085], [0.89, 3.587, 9.515], [8.317, 0.103, 8.457], [5.631, 3.773, 5.791], [1.596, 10.19, 5.807], [5.397, 5.676, 8.434], [9.638, 7.705, 8.814], [10.216, 2.798, 3.868], [2.846, 8.118, 10.268], [3.974, 1.415, 3.631], [9.851, 10.26, 10.248], [3.353, 4.37, 9.289], [6.078, 10.556, 7.577], [2.221, 10.453, 9.375], [3.127, 7.444, 4.191], [6.948, 7.56, 9.526], [4.853, 5.77, 10.956], [10.253, 5.305, 4.514], [1.495, 2.864, 4.475], [1.507, 6.361, 5.452], [7.027, 1.716, 6.783], [6.425, 7.722, 0.767], [7.995, 5.708, 8.091], [6.718, 5.217, 1.43], [1.209, 0.938, 7.698], [5.722, 3.445, 9.971], [8.342, 6.891, 5.223], [4.521, 10.001, 5.542], [10.609, 8.039, 5.293], [3.941, 9.02, 7.962], [10.685, 10.019, 1.464]], "Si": [[10.818, 3.999, 10.337], [7.413, 8.289, 10.876], [5.002, 4.772, 4.639], [3.549, 7.875, 2.684], [5.295, 9.682, 4.168], [9.9, 6.62, 5.531], [10.246, 9.14, 0.195], [0.604, 11.199, 6.538], [4.891, 4.752, 9.669], [2.507, 0.609, 8.589], [6.88, 2.798, 5.592], [9.527, 6.182, 8.403], [4.552, 10.286, 7.132], [1.825, 7.706, 0.201], [8.96, 2.075, 0.402], [2.405, 3.301, 10.006], [1.488, 4.726, 1.078], [2.595, 8.925, 8.877], [0.284, 1.86, 4.238], [6.673, 6.62, 8.238], [10.394, 0.041, 2.415], [5.612, 6.324, 0.999], [9.233, 4.031, 4.177], [7.376, 0.156, 7.14], [6.776, 7.248, 5.314], [8.337, 10.933, 9.986], [5.46, 1.293, 3.161]]}}, "run_times": ["melt and quench on the learned potential PET-MAD-S 1.6 (with VASP's single points, to correct its pressure), 6 runs (97 to 100 atoms): 5,205 to 7,462 s each on 4 vCPUs (AMD EPYC).", "r²SCAN+rVV10 relaxation in VASP, 6 runs (97 to 100 atoms): 252 to 436 s each on 16 vCPUs (AMD EPYC, Intel Xeon).", "r²SCAN response to a field in VASP, 4 runs (100 atoms): 1,079 to 1,565 s each on 16 vCPUs (AMD EPYC, Intel Xeon).", "r²SCAN response to a field in VASP (again, by damped steps, as the Born charges had missed their sum rule) (100 atoms): 1,657 s on 16 vCPUs (AMD EPYC).", "r²SCAN+rVV10 force constants in VASP, 4 runs (100 atoms): 484 to 626 s each on 16 vCPUs (AMD EPYC).", "r²SCAN+rVV10 elastic constants in VASP, 6 runs (97 to 100 atoms): 598 to 1,862 s each on 16 vCPUs (AMD EPYC, Intel Xeon).", "HSE06 levels in VASP, 4 runs (100 atoms): 139 to 189 s each on 16 vCPUs (AMD EPYC, Intel Xeon).", "r²SCAN optical spectrum in VASP, 4 runs (100 atoms): 444 to 626 s each on 16 vCPUs (AMD EPYC, Intel Xeon)."]}